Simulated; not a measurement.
{"formula": "CsRb3Cd2Ge2", "space_group": "Pm", "property": "orbital make-up of the electronic states", "method": {"name": "r²SCAN, with Löwdin's projections of the states", "program": "our DFT code", "known_error": "In our tests on 61 crystals, our DFT code and VASP agreed within 0.05 eV on a centre and 1 point on a share nine times in ten, but another choice of orbitals often changes a share by 10 to 60% of itself, and typically moves a centre by 0.1 eV, or by 0.3 for an early metal's d and 0.7 for a metal's p."}, "notes": ["Our DFT code projects the states on free atoms' orbitals, made orthogonal by Löwdin's method, and our own script averages over energy, so counts and shares are approximate.", "A shell's centre is the mean energy of the middle 80% of its filled states, over all its element's atoms, and its marks are the means around their 10% and 90% points. Its count includes its share of the bonds, so a formally empty shell has one too.", "In our tests against measurement (in arXiv:1505.05245 and arXiv:2007.11150), r²SCAN put the d states of Zn and Cd 1.6 to 3.2 eV too high.", "Energies are from the valence-band top, and states are counted down to −17 eV. A shell may have gaps between its marks, so its centre is a mean and needn't be a level. Weight in a distant band can pull a mark far out, and the centre too.", "The shares of the highest filled and the lowest empty state are means over any states that are degenerate with them. Those within 0.3 eV can differ, since a flatter band nearby can outweigh that state.", "The empty d shell of Cs isn't projected on, so the other atoms' shares take in part of that weight.", "These states are calculated without spin–orbit coupling, which would split Cs 5p and Rb 4p."], "caution": "Some of these results are doubtful; see the notes after them.", "values": {"filled_shells": {"Cs 5p": {"electrons_per_atom": 6.0, "centre_eV": -10.1, "lower_mark_eV": -10.2, "upper_mark_eV": -9.9}, "Rb 4p": {"electrons_per_atom": 6.0, "centre_eV": -12.75, "lower_mark_eV": -12.9, "upper_mark_eV": -12.6}, "Cd 4d": {"electrons_per_atom": 10.0, "centre_eV": -8.8, "lower_mark_eV": -9.3, "upper_mark_eV": -8.4}, "Ge 4s": {"electrons_per_atom": 1.8, "centre_eV": -7.29, "lower_mark_eV": -9.5, "upper_mark_eV": -4.1}, "Ge 4p": {"electrons_per_atom": 3.9, "centre_eV": -1.05, "lower_mark_eV": -3.3, "upper_mark_eV": -0.2}}, "shares_within_0.3_eV_of_the_valence_band_top_percent": {"Ge 4p": 79, "Cd 4d": 1, "the rest": 20}, "shares_within_0.3_eV_of_the_conduction_band_bottom_percent": {"Ge 4p": 19, "Ge 4s": 1, "the rest": 80}, "shares_of_the_highest_filled_state_percent": {"Ge 4p": 85, "Cd 4d": 1, "the rest": 14}, "shares_of_the_lowest_empty_state_percent": {"Ge 4p": 20, "Ge 4s": 3, "the rest": 77}}, "structure": {"cell": {"a": 6.918, "b": 6.567, "c": 7.076, "beta": 106.6}, "sites": [["Cs", "1a", 0, 0, 0], ["Rb", "1a", 0.3407, 0, 0.6669], ["Rb", "1b", 0.0689, 0.5, 0.3781], ["Rb", "1b", 0.7264, 0.5, 0.7112], ["Cd", "2c", 0.5376, 0.25, 0.1903], ["Ge", "1a", 0.7667, 0, 0.4426], ["Ge", "1b", 0.2989, 0.5, 0.9456]], "relaxed_in": "r²SCAN", "starting_structure": "a calculated one from the Open Quantum Materials Database"}, "ground_state": {"method": "r²SCAN", "program": "our DFT code", "energy_above_hull_meV_per_atom": 3, "magnetic_order": "none"}, "notes_on_the_results": {"notes": ["The highest energy at which Cs 5p holds most of the states is −10.02 eV, and the next band begins 0.15 eV above that. The highest energy at which Rb 4p holds most of the states is −12.52 eV, and the next band begins 2.30 eV above that.", "The rest of the states lies in shells that aren't named, such as most elements' outer s, or in no orbital, as between the atoms. At the conduction-band bottom it is so large that the named shells are a poor description. Most metals' empty p shells aren't projected on, so their neighbours' counts and shares take in part of that weight.", "The remaining notes are on the crystal's structure and ground state.", "In r²SCAN, a gap as narrow as this crystal's is often half the real one, or less."]}, "run_times": {"this_property": ["Our DFT code, r²SCAN single point with density of states (8 atoms, 5×5×5 k-mesh, 648-point k-mesh for the density of states): 80 s on 16 vCPUs (Intel Xeon)."]}}